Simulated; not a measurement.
{"formula": "YPtZn3", "space_group": "Cmcm", "property": "orbital make-up of the electronic states", "method": {"name": "r²SCAN, with Löwdin's projections of the states", "program": "our DFT code", "known_error": "In our tests on 61 crystals, our DFT code and VASP agreed within 0.05 eV on a centre and 1 point on a share nine times in ten, but another choice of orbitals often changes a share by 10 to 60% of itself, and typically moves a centre by 0.1 eV, or by 0.3 for an early metal's d and 0.7 for a metal's p."}, "notes": ["Our DFT code projects the states on free atoms' orbitals, made orthogonal by Löwdin's method, and our own script averages over energy, so counts and shares are approximate.", "A shell's centre is the mean energy of the middle 80% of its filled states, over all its element's atoms, and its marks are the means around their 10% and 90% points. Its count includes its share of the bonds, so a formally empty shell has one too.", "In our tests against measurement (in arXiv:1505.05245 and arXiv:2007.11150), r²SCAN put the d states of Zn and Cd 1.6 to 3.2 eV too high.", "Energies are from the Fermi level, and states are counted down to −12 eV, or −17 for Y 4d and Zn 3d. A shell may have gaps between its marks, so its centre is a mean and needn't be a level. Weight in a distant band can pull a mark far out, and the centre too.", "Densities of states are of both spins, and are converged to about 5%, except beside narrow peaks and in dips. Those at the Fermi level are averaged over about 0.1 eV, so beside a steep edge they take in its tail.", "The d shell of Y is wide enough to take in part of the neighbours' states, so its weight in the filled states and at the Fermi level can be too high.", "These states are calculated without spin–orbit coupling, which would split Pt 5d."], "caution": "Some of these results are doubtful; see the notes after them.", "values": {"filled_shells": {"Y 4d": {"electrons_per_atom": 2.3, "centre_eV": -2.56, "lower_mark_eV": -6.1, "upper_mark_eV": -0.3}, "Pt 5d": {"electrons_per_atom": 9.2, "centre_eV": -3.46, "lower_mark_eV": -5.0, "upper_mark_eV": -2.2}, "Zn 3d": {"electrons_per_atom": 10.0, "centre_eV": -7.5, "lower_mark_eV": -8.0, "upper_mark_eV": -6.9}}, "states_at_the_fermi_level_per_eV_per_atom": 0.51, "mean_states_per_eV_per_atom_in_ranges_from_the_fermi_level": {"−1.5 to 0 eV": 0.41, "−0.3 to 0 eV": 0.46, "0 to 0.3 eV": 0.47, "0 to 1.5 eV": 0.45}, "shares_at_the_fermi_level_percent": {"Y 4d": 36, "Pt 5d": 9, "Zn 3d": 1, "the rest": 54}, "states_at_the_fermi_level_per_eV_per_atom_of_its_element": {"Y 4d": 0.92, "Pt 5d": 0.22, "Zn 3d": 0.011}}, "structure": {"cell": {"a": 5.569, "b": 11.596, "c": 5.558}, "sites": [["Y", "4c", 0, 0.2495, 0.25], ["Pt", "4c", 0, 0.6491, 0.25], ["Zn", "4c", 0, 0.8647, 0.25], ["Zn", "8e", 0.2556, 0, 0]], "relaxed_in": "r²SCAN", "starting_structure": "a calculated one from the Alexandria database"}, "ground_state": {"method": "r²SCAN", "program": "our DFT code", "energy_above_hull_meV_per_atom": 51, "magnetic_order": "none"}, "notes_on_the_results": {"notes": ["Within 1.5 eV of the Fermi level the density of states, per eV and atom and averaged over about 0.1 eV, is highest (0.53) at +0.90 eV. Within 1.5 eV of the Fermi level it is lowest (0.29) at −1.45 eV.", "The rest of the states lies in shells that aren't named, such as most elements' outer s, or in no orbital, as between the atoms. At the Fermi level it is so large that the named shells are a poor description. Most metals' empty p shells aren't projected on, so their neighbours' counts and shares take in part of that weight."]}, "run_times": {"this_property": ["Our DFT code, r²SCAN single point with density of states (10 atoms, 7×7×7 k-mesh, 2,028-point k-mesh for the density of states): 32 s on 16 vCPUs (AMD EPYC)."]}}